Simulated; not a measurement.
{"formula": "MoSb2O6", "space_group": "P-1", "property": "elastic stiffness", "method": {"name": "r²SCAN, from the stresses under strains of about 1% with the atoms relaxed, at 0 K", "program": "dft", "known_error": "In our tests of r²SCAN on semiconductors and insulators without moments, the bulk modulus was typically 6% from the measured one (167 crystals), and the shear modulus 4%, mostly too high (57)."}, "notes": ["The constants are the independent ones, in Voigt's notation, with x along a and y in the plane of a and b.", "The first three moduli are a polycrystal's, as Hill's means of Reuss's and Voigt's bounds, and they give the sound speeds and the Debye temperature. The hydrostatic bulk modulus is a single crystal's, in the limit of zero pressure. The minimum conductivity is Cahill's estimate of what vibrations alone would carry in the same solid fully disordered, at high temperature, and isn't the crystal's.", "An elastically stable crystal can still have unstable vibrations.", "The values leave out spin–orbit coupling.", "The remaining notes are on the crystal's structure and ground state.", "The gap in r²SCAN is typically 20 to 30% too narrow, by our tests."], "structure": {"cell": {"a": 7.534, "b": 7.561, "c": 10.18, "alpha": 70.37, "beta": 70.96, "gamma": 83.29}, "sites": [["Mo", "2i", 0.2229, 0.2765, 0.0152], ["Mo", "2i", 0.2725, 0.7799, -0.001], ["Sb", "2i", 0.0614, 0.1256, 0.6752], ["Sb", "2i", 0.1314, 0.5622, 0.6706], ["Sb", "2i", 0.3806, 0.9202, 0.3349], ["Sb", "2i", 0.4228, 0.3717, 0.3332], ["O", "2i", 0.0219, 0.7345, 0.9405], ["O", "2i", 0.0841, 0.728, 0.1856], ["O", "2i", 0.1278, 0.798, 0.4325], ["O", "2i", 0.1953, 0.3739, 0.5638], ["O", "2i", 0.2363, 0.0232, 0.9413], ["O", "2i", 0.2437, 0.0831, 0.183], ["O", "2i", 0.2568, 0.4689, 0.0643], ["O", "2i", 0.2724, 0.4, 0.8133], ["O", "2i", 0.3088, 0.1146, 0.4353], ["O", "2i", 0.3859, 0.6879, 0.5611], ["O", "2i", 0.3983, 0.7556, 0.8162], ["O", "2i", 0.469, 0.7628, 0.0596]], "relaxed_in": "r²SCAN", "starting_structure": "a measured one from the Crystallography Open Database"}, "values": {"bulk_modulus_GPa": 47.7, "shear_modulus_GPa": 33.1, "young_modulus_GPa": 80.6, "poisson_ratio": 0.22, "elastically_stable": true, "elastic_constants_GPa": {"C11": 85.7, "C12": 25.9, "C13": 21.7, "C22": 84.0, "C23": 26.8, "C33": 119, "C44": 30.9, "C55": 31.1, "C66": 38.6, "C14": -0.8, "C15": 5.2, "C16": 10.7, "C24": 3.6, "C25": 0.3, "C26": 8.9, "C34": -5.8, "C35": -1.8, "C36": -9.9, "C45": 2.1, "C46": -2.4, "C56": -1.8}, "density_g_per_cm3": 5.6, "hydrostatic_bulk_modulus_GPa": 46.9, "bulk_modulus_bounds_GPa": [46.9, 48.6], "shear_modulus_bounds_GPa": [31.8, 34.4], "universal_anisotropy_index": 0.45, "bulk_over_shear_modulus": 1.44, "young_moduli_along_x_y_z_GPa": [72.5, 69.8, 100], "linear_compressibilities_along_x_y_z_per_TPa": [8.48, 8.1, 4.76], "longitudinal_sound_speed_km_per_s": 4.05, "transverse_sound_speed_km_per_s": 2.43, "mean_sound_speed_km_per_s": 2.69, "debye_temperature_K": 329, "minimum_lattice_thermal_conductivity_W_per_m_K": 0.84}, "ground_state": {"method": "r²SCAN", "program": "dft", "energy_above_hull_meV_per_atom": 0, "magnetic_order": "none"}, "run_times": {"this_property": ["r²SCAN relaxation in a fixed cell for the elastic constants, 9 runs (36 atoms, 45 k-points): from 34 s (6 steps) to 68 s (7 steps) on 16 vCPUs, summing to 7.1 min.", "r²SCAN relaxation in a fixed cell for the elastic constants, 4 runs (36 atoms, 45 k-points): from 4 s (5 steps) to 5 s (7 steps) on one H100 GPU, summing to 18 s.", "Together these used 1.9 vCPU-hours and 18 s of an H100."]}}